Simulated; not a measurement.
{"formula": "Sc3Pu(BO3)4", "space_group": "C2", "property": "magnetic ground state among collinear orders", "method": {"name": "r²SCAN", "program": "dft", "known_error": "On compounds of Ce, Yb and the actinides in our tests, it told rightly whether a magnet has a net moment or is an antiferromagnet in 29 of 41, and gave moments to 30 of 43 that have no magnetic order."}, "notes": ["The moments are spins alone, and a site's is that within a sphere whose radius is about 0.4 of its atom's shortest bond.", "The values with spin–orbit coupling rest on a further run, with no atom moved and the spins started along c. All the others leave it out. A small change in an actinide's spin doesn't show that the coupling matters little.", "A partly filled 5f shell has several states in r²SCAN, and a calculation can end in one that is up to 0.1 eV per atom above the lowest, with another gap and another ranking of the magnetic orders. An order of the 5f electrons can distort a crystal far more here than it really does: in our tests it strained a cubic one by 3.5%.", "The moments on plutonium are the spins alone, without the orbital moment, which opposes the spin and is usually as large or larger. The real moments on plutonium, and their order, may be quite different, or they may vanish. With five 5f electrons plutonium's real moment is about 1 μB at most, and with six it is zero, so a larger spin here doesn't mean a larger real moment.", "r²SCAN puts the filled 5f levels of plutonium too high and the empty ones too low, so the real gap may be much wider than r²SCAN's, as it was by 1.5 to 2 eV in our tests of three dioxides.", "With spin–orbit coupling a gap in r²SCAN is usually too narrow, so it needn't be nearer the real one than the gap without."], "caution": "Some of these results are doubtful; see the notes after them.", "structure": {"cell": {"a": 7.909, "b": 9.655, "c": 6.254, "beta": 113.03}, "sites": [["Sc", "2a", 0, 0, 0], ["Sc", "4c", 0.2212, 0.3278, 0.5346], ["Pu", "2a", 0, 0.5802, 0], ["B", "2b", 0, 0.0492, 0.5], ["B", "2b", 0, 0.601, 0.5], ["B", "4c", 0.2242, 0.2783, 0.0492], ["O", "2b", 0, 0.1918, 0.5], ["O", "2b", 0, 0.4591, 0.5], ["O", "4c", 0.0698, 0.9786, 0.3613], ["O", "4c", 0.0921, 0.6681, 0.3856], ["O", "4c", 0.1709, 0.3629, 0.1872], ["O", "4c", 0.1934, 0.8322, 0.091], ["O", "4c", 0.2123, 0.1357, 0.0486]], "relaxed_in": "r²SCAN", "starting_structure": "a calculated one from the Alexandria database"}, "values": {"magnetic_order": "ferromagnetic", "kind_of_order_is_decided_in_this_method": false, "net_moment_μB_per_formula_unit": 5.0, "magnetisation_T": 0.27, "site_moments_μB": {"Pu": 4.47}, "with_spin_orbit": {"sizes_of_spin_moments_μB": {"Pu": 4.31}, "net_spin_moment_μB_per_formula_unit": 4.85}, "without_it_on_the_same_k_points": {"sizes_of_spin_moments_μB": {"Pu": 4.47}, "net_spin_moment_μB_per_formula_unit": 5.0}, "list_of_orders_from_another_structure_or_filling": [{"order": "spins opposed in 2/3 of the Pu–Pu pairs at 6.24 Å", "energy_meV_per_magnetic_atom": -0.8}, {"order": "spins opposed in all of the Pu–Pu pairs at 6.24 Å", "energy_meV_per_magnetic_atom": -0.8}, {"order": "spins opposed in 1/3 of the Pu–Pu pairs at 6.24 Å", "energy_meV_per_magnetic_atom": -0.8}, {"order": "parallel spins", "energy_meV_per_magnetic_atom": 0}]}, "ground_state": {"method": "r²SCAN", "program": "dft", "energy_above_hull_meV_per_atom": 6}, "notes_on_the_results": {"notes": ["By their coarse meshes of k-points, the list's energies can be several meV off.", "The runs in the list of orders had another structure, spin state or filling of the orbitals than the ground state, so their energies don't measure the coupling of its spins.", "The lowest orders that were compared lie within 1 meV per magnetic atom of each other, so in this method the crystal would order only below about 10 K, if at all, unless other pairs of spins couple more strongly.", "The crystal's relaxation began in space group R32 with 20 atoms in the primitive cell, and didn't keep that symmetry.", "The magnetic order is undecided, since the lowest states are too close to rank with confidence. One of them has opposed spins and no net moment, and the values are for another.", "This is the lowest state found from 11 collinear starts. The list's distances and energies, per Pu, are from rougher runs with fewer k-points, on one structure close to the final one. With the two compared states relaxed and with the full k-points, the best other state (spins opposed in 1/3 of the pairs at 6.24 Å) lies 0.4 meV per Pu higher.", "The starting structure's symmetry leaves electrons in a partly filled degenerate level, so strains that split it were tried too, and led to this state.", "Parallel spins gain 382 meV per Pu on leaving the crystal's symmetry, under which the electrons share a degenerate level's orbitals equally. That comes from filling some of those orbitals rather than others, together with the distortion, and mostly from the filling if the atoms hardly move.", "Spin–orbit coupling, which the search of orders leaves out, splits an f shell's levels by itself, so the real crystal may gain nothing by distorting."]}}